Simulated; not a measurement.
{"formula": "BaS2", "space_group": "I4/mcm", "property": "phonon spectrum", "method": {"name": "harmonic phonons by finite displacements in r²SCAN+rVV10", "program": "The DFT code for the forces and phonopy 4.13 for the interpolation, with our own scripts for the force constants and sums", "known_error": "In our tests of r²SCAN on insulators without moments, the highest optical frequency at Γ, without any longitudinal shift, was typically 1.3% from the measured one (91 crystals) and the entropy at 298 K 1.2% (62), with nine in ten within about 6 and 4%, but one soft polar mode was 30% too low."}, "notes": ["The force constants are from frozen waves at 10 distinct wavevectors, on a superlattice that is at least 16 Å across.", "The LO–TO splitting is from Born charges and ε∞ found by perturbation theory with r²SCAN.", "The sums over the modes are given whether or not the crystal survives to each temperature, and leave out anharmonicity and thermal expansion.", "An instability between the calculated wavevectors could be missed, as could a weak one to a uniform strain.", "The Debye temperature is that of a Debye spectrum with the same mean frequency, and can lie far from the usual one, which rests on the sound waves.", "The dispersion's lines are in the reciprocal axes of the conventional cell, and run from Γ up to the wave that doubles the primitive cell. A point with * is interpolated, which is least sure for the lowest branches, and can make a real mode imaginary. At ζ = 0 the longitudinal modes have their shift for that direction.", "Wavevectors q are in the reciprocal axes of the conventional cell.", "The remaining notes are on the crystal's structure and ground state.", "The gap in r²SCAN+rVV10 is typically 20 to 30% too narrow, by our tests."], "structure": {"cell": {"a": 6.332, "c": 8.158}, "sites": [["Ba", "4a", 0, 0, 0.25], ["S", "8h", 0.1179, 0.6179, 0]], "relaxed_in": "r²SCAN+rVV10", "starting_structure": "a calculated one from the Alexandria database"}, "values": {"has_imaginary_modes": false, "highest_frequency_cm-1": 484, "optical_frequencies_at_gamma_cm-1": [41, 70, 70, 119, 119, 147, 152, 156, 178, 178, 185, 185, 226, 477, 484], "frequencies_at_zone_boundary_cm-1": {"q = (1/2, 1/2, 0)": [36, 65, 69, 72, 91, 98, 102, 127, 136, 154, 180, 181, 184, 185, 189, 195, 478, 480], "q = (1/2, 0, 1/2)": [58, 58, 70, 70, 103, 103, 114, 114, 152, 152, 173, 173, 185, 185, 192, 192, 479, 479], "q = (0, 0, 1)": [71, 71, 80, 84, 84, 115, 115, 133, 143, 159, 169, 169, 175, 175, 178, 216, 475, 482]}, "dispersion_cm-1": {"(ζ, 0, 0)": {"ζ = 0": [0, 0, 0, 41, 70, 70, 119, 133, 147, 152, 156, 178, 185, 185, 216, 226, 477, 484], "ζ = 1/4*": [30, 39, 52, 69, 70, 72, 117, 126, 145, 152, 166, 176, 182, 186, 204, 221, 477, 482], "ζ = 1/2": [56, 68, 72, 75, 85, 103, 111, 117, 141, 157, 167, 178, 182, 186, 192, 202, 479, 479], "ζ = 3/4*": [69, 74, 77, 82, 82, 112, 115, 133, 135, 164, 167, 168, 176, 180, 182, 210, 476, 481], "ζ = 1": [71, 71, 80, 84, 84, 115, 115, 133, 143, 159, 169, 169, 175, 175, 178, 216, 475, 482]}, "(ζ, ζ, 0)": {"ζ = 0": [0, 0, 0, 41, 70, 70, 119, 133, 147, 152, 156, 178, 185, 185, 216, 226, 477, 484], "ζ = 1/8*": [15, 21, 45, 57, 69, 71, 114, 131, 146, 152, 161, 178, 184, 185, 213, 221, 477, 483], "ζ = 1/4": [27, 42, 69, 73, 82, 84, 104, 121, 143, 153, 172, 179, 183, 185, 205, 209, 478, 481], "ζ = 3/8*": [34, 58, 69, 73, 94, 98, 106, 116, 138, 154, 177, 183, 183, 185, 195, 197, 478, 480], "ζ = 1/2": [36, 65, 69, 72, 91, 98, 102, 127, 136, 154, 180, 181, 184, 185, 189, 195, 478, 480]}, "(0, 0, ζ)": {"ζ = 0": [0, 0, 0, 41, 70, 70, 119, 119, 152, 156, 178, 178, 185, 185, 217, 226, 477, 484], "ζ = 1/4*": [23, 23, 45, 55, 73, 73, 118, 118, 150, 154, 176, 176, 184, 184, 214, 225, 476, 483], "ζ = 1/2": [46, 46, 74, 79, 79, 88, 117, 117, 144, 153, 173, 173, 181, 181, 205, 222, 476, 483], "ζ = 3/4*": [64, 64, 80, 83, 83, 116, 116, 124, 136, 156, 170, 170, 177, 177, 190, 218, 475, 482], "ζ = 1": [71, 71, 80, 84, 84, 115, 115, 133, 143, 159, 169, 169, 175, 175, 178, 216, 475, 482]}}, "density_of_states": {"bin_width_cm-1": 25, "percent_of_modes": [0, 4, 16, 11, 14, 6, 13, 22, 4, 0, 0, 0, 0, 0, 0, 0, 0, 0, 0, 11]}, "mean_frequency_cm-1": 169, "mean_frequency_by_element_cm-1": {"Ba": 89, "S": 208}, "debye_temperature_of_the_mean_frequency_K": 324, "widest_gap_cm-1": 249, "branch_groups": [{"branches": 16, "range_cm-1": [0, 226], "kinetic_energy_percent": {"S": 63, "Ba": 37}}, {"branches": 2, "range_cm-1": [475, 484], "kinetic_energy_percent": {"S": 100}}], "zero_point_energy_meV_per_atom": 31.4, "vibrational_free_energy_meV_per_atom": {"50 K": 31, "100 K": 26, "200 K": 4, "298 K": -28, "600 K": -170, "1000 K": -417}, "vibrational_entropy_J_per_K_mol_atoms": {"50 K": 4.8, "100 K": 13.7, "200 K": 27.1, "298 K": 36.1, "600 K": 52.8, "1000 K": 65.4}, "isochoric_heat_capacity_J_per_K_mol_atoms": {"50 K": 8.9, "100 K": 16.6, "200 K": 21.6, "298 K": 23.2, "600 K": 24.5, "1000 K": 24.8}, "isochoric_specific_heat_at_298_K_J_per_g_K": 0.345, "mean_on_site_force_constant_N_per_m": {"Ba": 77, "S": 112}, "rms_displacement_along_one_axis_at_298_K_Å": {"Ba": 0.106, "S": 0.117}, "rms_displacement_along_one_axis_at_0_K_Å": {"Ba": 0.04, "S": 0.058}, "rms_displacement_by_axis_at_298_K_Å": {"Ba": {"c": 0.099, "perpendicular to c": 0.11}, "S": {"c": 0.118, "perpendicular to c": 0.116}}}, "measured": ["Measured on BaS2 (C2/c): highest zone-centre phonon 474 cm⁻¹ (nanostructure, Raman)."], "ground_state": {"method": "r²SCAN+rVV10", "program": "dft", "energy_above_hull_meV_per_atom": 25, "magnetic_order": "none"}, "notes_on_the_results": {"notes": ["The optical frequencies at Γ are without the shift of the longitudinal modes, which takes none above the highest.", "The zone's boundary is listed only where a wave doubles the cell. The softest mode there has 88% of its kinetic energy on Ba and 12% on S, and moves the atoms mostly perpendicular to c. Ba moves furthest.", "The remaining notes are on the crystal's structure and ground state.", "Another structure of this formula, a measured one (COD 2106695) in space group C2/c, lies 19 meV per atom below the crystal."]}, "run_times": {"this_property": ["r²SCAN+rVV10 single point, 5 runs (6 atoms, 128 k-points): 11 to 20 s each on 4 vCPUs, summing to 68 s.", "r²SCAN+rVV10 single point, 28 runs: from 5 s (12 atoms, 64 k-points) to 39 s (24 atoms, 32 k-points) on 16 vCPUs, summing to 6.6 min.", "r²SCAN DFPT permittivity and Born charges with their ground state (6 atoms, 5×5×5 k-mesh, further k-points of its own for the field's response): 39 s on 4 vCPUs (Intel Xeon).", "phonopy, phonon spectrum and thermal properties from given force constants (6 atoms): 3 s on 4 vCPUs (AMD EPYC).", "phonopy, phonon density of states from given force constants (6 atoms): 3 s on 4 vCPUs (AMD EPYC).", "phonopy, phonon dispersion from given force constants (6 atoms): 2 s on 4 vCPUs (AMD EPYC).", "Together these used 1.9 vCPU-hours."]}}